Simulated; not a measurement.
{"fragment": "Hhfac", "formula": "C5H2O2F6", "abbreviations": {"Hhfac": "hexafluoroacetylacetone (enol), C5H2O2F6"}, "face": "Ir(111)", "about": "Part of a network of reactions for the thermal atomic layer deposition of Ir on itself. The slab was cut from the crystal at rev-vdW-DF2's lattice (a = 3.859 Å), and is 11.1 Å thick, with its lowest 67% of atoms held. In rev-vdW-DF2's tests of this slab with Cl, CO and an adatom, a finer k-mesh than the energies' moved an energy of adsorption by up to 0.02 eV (1.0%), a wider cell (where the site was the same) by 0.05 eV (2.3%), and more held layers by 0.06 eV (2.9%), where the percentages are of those energies' mean size.", "method": "Plane-wave PAW DFT. rev-vdW-DF2 made the structures and vibrations, from starts that learned potentials proposed, and r²SCAN+rVV10, optB88-vdW and RPBE are single points on those structures. optB88-vdW is close kin to rev-vdW-DF2, so their agreement shows little, and RPBE has no dispersion, so it binds large fragments too weakly. A star marks what is adsorbed. Each fragment is alone in its cell on a clean face, where a film that grows is crowded and rough. Energies are electronic, with no zero-point energy unless they say so. The slab is Ir150, with its lowest 100 atoms held, in a cell of 1.61 nm² by 30 Å, with a dipole correction. Its k-mesh is 2×2 shifted for structures and 3×3 shifted for energies, which are extrapolated from a Gaussian smearing of 0.2 eV. Each energy had a search for lower electronic states. rev-vdW-DF2's also tested for a magnet, and the other methods have spin only where it found one. Free molecules and solids were relaxed in rev-vdW-DF2 too, in cells and meshes of their own, and each method has one cutoff for them and the slab. Atoms count as bonded within 1.22 times the sum of their covalent radii plus 0.1 Å, and hollows of different stacking aren't told apart. Wavenumbers are with the slab held still, so by the reduced mass the stretch of a bond to one of its atoms is too low, by up to about half where that atom is much the lighter.", "search": "The learned potential PET-MAD relaxed 112 starts, which were made by docking it at random sites. It then tried 96 changes to the lowest. Another learned potential relaxed 144 more starts. DFT relaxed 4 of the proposed structures.", "known_errors": ["Against 9 binding energies of H, O and small molecules on Ru, Rh and Ir, derived from measurements, the mean absolute error was 0.33 eV (29% of the mean size) in rev-vdW-DF2, 0.49 (43%) in r²SCAN+rVV10, 0.33 (29%) in optB88-vdW and 0.29 (25%) in RPBE. In rev-vdW-DF2, all of them were too strong. RPBE's error is mostly that of NH₃ and two alkanes, which it binds too weakly or not at all. In rev-vdW-DF2, 7 differences between them of over 0.2 eV (0.61 on average) were 25% off, and 100% had the right sign. So rev-vdW-DF2 missed our pass mark (0.2 eV and 25%, with differences under 50% off and 85% right in sign). Trends between faces are barely tested. No measured case had a halogen, a precursor or a large ligand, or was on Mo or a compound.", "A random 75 early fragments were searched again, about three times as hard and from another seed. In rev-vdW-DF2 that found a state over 0.1 eV lower (3% of a mean formation energy) in 6 of them, by at most 0.8 eV. The larger ones among them had had about 50 to 65 starts on PET-MAD, where later ones have 112."], "first_starts_that_became_something_else_on_PET-MAD": {"CF3CCHC(CF3)OH* + O*": 2, "CFC(O)CHC(CF3)OH* + 2 F*": 1}, "adsorption_energy_eV": {"reaction": "Hhfac(g) → Hhfac*", "rev-vdW-DF2": -1.72, "r²SCAN+rVV10": -2.37, "optB88-vdW": -1.73, "RPBE": 0.38, "range": "2.75 eV, 177% of their mean size (0.65 eV without RPBE)", "signs": "differ, but only by RPBE's"}, "formation_energy_eV": {"reaction": "2 H2O(g) + 5 CH4(g) + 6 HF(g) → Hhfac* + 14 H2(g)", "rev-vdW-DF2": 8.03, "r²SCAN+rVV10": 8.19, "optB88-vdW": 7.81, "RPBE": 11.71, "range": "3.90 eV, 44% of their mean size (0.38 eV without RPBE)", "signs": "agree"}, "desorption": {"about": "Whole, by detailed balance with an ideal gas, assuming that every collision sticks with no barrier, on 15 sites a nm². It may react sooner. The adsorbate's atoms vibrate harmonically on a rigid slab, with imaginary modes and those under 50 cm⁻¹ raised to that, which understates the entropy of what is loosely bound.", "°C": [200, 300, 400], "rev-vdW-DF2_zero_point_change_on_adsorbing_eV": -0.01, "free_energy_of_adsorption_at_10_Pa_eV": {"rev-vdW-DF2": [-0.19, 0.13, 0.44], "r²SCAN+rVV10": [-0.84, -0.52, -0.21], "optB88-vdW": [-0.2, 0.12, 0.44]}, "log10_rate_constant_per_s": {"rev-vdW-DF2": [1.7, 4.8, 7.0], "r²SCAN+rVV10": [-5.2, -0.9, 2.1], "optB88-vdW": [1.6, 4.8, 6.9], "range": [6.9, 5.7, 4.9]}, "unbound_at_this_structure_or_too_weakly_bound_for_a_rate_in": ["RPBE"]}, "in_rev-vdW-DF2": {"bonded": "O to 1 Ir; C to 1 Ir (×3)", "bonds_to_the_slab_Å": {"O1–Ir(s)": [2.05], "C2–Ir(s)": [2.16], "C3–Ir(s)": [2.16], "C5–Ir(s)": [2.13]}, "own_bonds_Å": {"O1–C2": 1.4, "C2–C3": 1.49, "C3–C5": 1.45, "C5–O6": 1.41, "C5–C8": 1.53, "C8–F9": 1.35, "C8–F10": 1.35, "C8–F11": 1.35, "C2–C12": 1.53, "C12–F13": 1.35, "C12–F14": 1.35, "C12–F15": 1.36}, "bader_charge_e": -0.72, "bader_charges_e": {"O1": -0.96, "C2": 0.46, "C3": -0.07, "C5": 0.42, "O6": -1.02, "C8": 1.77, "F9": -0.63, "F10": -0.64, "F11": -0.61, "C12": 1.75, "F13": -0.64, "F14": -0.64, "F15": -0.61}, "work_function_eV": {"clean": 5.75, "with_it": 5.82}, "d_band_centre_of_the_bonded_atoms_when_clean_eV": -2.13, "largest_move_of_a_slab_atom_Å": 0.23, "wavenumbers_cm-1": "50 61 63 68 71 82 123 149 199 205 227 265 292 323 337 395 422 472 478 503 515 551 566 605 666 690 747 762 802 896 916 951 975 1064 1076 1091 1104 1132 1181 1203 1209 1326 1414 2872 3053", "poses_and_their_eV_above_it_on_the_structures_mesh": [["O to 1 Ir; C to 1 Ir (×3)", 0.0], ["C to 1 Ir (×2); O to 1 Ir", 0.11], ["O to 1 Ir (×2); C to 1 Ir (×2)", 0.13]], "structure_Å": "O1 0.00 0.00 2.00; C2 -0.31 -1.36 2.07; C3 0.92 -2.19 2.17; H4 0.79 -3.20 2.58; C5 2.26 -1.65 2.23; O6 2.52 -0.26 2.34; H7 1.59 0.15 2.37; C8 3.26 -2.38 3.12; F9 4.54 -2.05 2.86; F10 3.14 -3.73 3.02; F11 3.01 -2.06 4.41; C12 -1.29 -1.60 3.22; F13 -1.63 -2.91 3.33; F14 -2.43 -0.89 3.09; F15 -0.72 -1.23 4.40; Ir(s) 0.33 0.34 0.00; Ir(s) -0.99 -2.03 0.12; Ir(s) 1.83 -2.15 0.20"}, "run_times": ["a search for a fragment's poses with the learned potential PET-MAD (165 atoms): 1,166 s on 16 vCPUs (Intel Xeon).", "relaxations with a learned potential, and not DFT (165 atoms): 34 s on one shared H100.", "rev-vdW-DF2 relaxation of a slab, 5 runs (150 to 165 atoms): 177 to 1,246 s each on 16 vCPUs (AMD EPYC, Intel Xeon).", "a run of the DFT code that needed more memory, 2 runs (150 to 165 atoms): 260 to 781 s each on 16 vCPUs (AMD EPYC, Intel Xeon).", "rev-vdW-DF2 single point on a slab, with a search for lower electronic states, 2 runs (150 to 165 atoms): 962 to 2,592 s each on 32 vCPUs (AMD EPYC, Intel Xeon).", "r²SCAN+rVV10 single point on a slab, with a search for lower electronic states, 2 runs (150 to 165 atoms): 475 to 1,011 s each on 16 vCPUs (AMD EPYC).", "optB88-vdW single point on a slab, with a search for lower electronic states, 2 runs (150 to 165 atoms): 189 to 310 s each on 16 vCPUs (AMD EPYC).", "RPBE single point on a slab, with a search for lower electronic states, 2 runs (150 to 165 atoms): 123 to 201 s each on 16 vCPUs (AMD EPYC).", "rev-vdW-DF2 single point on a slab, with a search for lower electronic states (150 atoms): 111 s on 16 vCPUs (AMD EPYC).", "rev-vdW-DF2 force constants of an adsorbate by finite differences in the DFT code, 3 runs (165 atoms): 1,698 to 5,352 s each on 16 vCPUs (AMD EPYC, Intel Xeon)."]}